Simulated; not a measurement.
{"formula": "SnS2O6F2", "space_group": "P2_1/c", "property": "lattice thermal conductivity", "of": {"temperature_K": 300}, "method": {"name": "the phonons' Boltzmann equation with three-phonon, four-phonon and isotope scattering, and wave-like tunnelling between branches, on forces from r²SCAN+rVV10", "program": "The DFT code, phono3py 4.13 and FourPhonon 1.3, with our own scripts for the force constants", "known_error": "In our tests near 300 K, some in PBEsol, crystals that were too anharmonic for this method or had imaginary modes came out at 0.3 to 4 times the measured value."}, "notes": ["An element's sites are numbered in the order in which the structure lists them.", "Wavevectors q are in the reciprocal axes of the conventional cell.", "The values leave out spin–orbit coupling.", "The remaining notes are on the crystal's structure and ground state.", "The gap in r²SCAN+rVV10 is typically 20 to 30% too narrow, by our tests."], "caution": "Some of these results are doubtful; see the notes after them.", "structure": {"cell": {"a": 5.161, "b": 9.409, "c": 13.729, "beta": 111.14}, "sites": [["Sn", "4e", 0.011, 0.1982, 0.1669], ["S", "4e", 0.1571, 0.1855, 0.9302], ["S", "4e", 0.4556, 0.0066, 0.6885], ["O", "4e", -0.026, 0.0654, 0.9005], ["O", "4e", 0.1113, 0.2052, 0.3512], ["O", "4e", 0.2022, 0.2435, 0.033], ["O", "4e", 0.2454, 0.0886, 0.7116], ["O", "4e", 0.3236, 0.584, 0.8259], ["O", "4e", 0.461, 0.1168, 0.2421], ["F", "4e", 0.2925, 0.5617, 0.0795], ["F", "4e", 0.4531, 0.1251, 0.9425]], "relaxed_in": "r²SCAN+rVV10", "starting_structure": "a measured one from the Crystallography Open Database"}, "values": {"conductivity_W_per_m_K": null}, "ground_state": {"method": "r²SCAN+rVV10", "program": "dft", "energy_above_hull_meV_per_atom": 47, "magnetic_order": "none"}, "notes_on_the_results": {"notes": ["The conductivity isn't settled, since the calculation gives its phonons a mean width of 31.3% of their frequencies, counting none as over 100%, which is too wide for the method, whose limit is 8%. That width may be the method's error, since the crystal has stiff bonds, with phonons up to 1349 cm⁻¹, and where such bonds swing, as in a molecular ion, this method can overstate four-phonon scattering. Without four-phonon scattering, whose calculated rates are unsure once they are so high, the mean width would be 5.8%. The fitted force constants give no imaginary phonon.", "Much of the heat would pass by tunnelling between modes, which this method overestimates in a crystal of weakly bound layers, chains or molecules. The solution itself came to 0.70 W/(m K), as a mean over directions. That and the figures below may be far off, and count as no values. In our tests, crystals that were too anharmonic mostly came out at 0.4 to 0.9 times their measured conductivities, but CuI at 4 times. The force constants were fitted to the forces in 70 randomly displaced supercells, with Born charges found by perturbation theory with r²SCAN.", "By direction, the solution came to 0.69 W/(m K) along a, 0.72 along b and 0.70 along c, and its principal values are 0.67, 0.71 and 0.72. The lowest lies 31° from the normal to b and c. The lowest isn't settled, since much of it is tunnelling between modes, which this method overestimates across weakly bound layers or chains.", "The heat capacity is 1.98 MJ/(m³ K). In displacements as large as classical thermal motion's, the cubic forces are 13% of the harmonic ones. The strongest bonds set that figure, which says little of a loosely held atom. Over all the modes, most of which carry little heat, the phonons' widths are on average 31.3% of their frequencies, and would be 5.8% without four-phonon scattering. Four-phonon collisions make 63% of the scattering of those that carry the heat.", "Half of the heat is carried by phonons below 62 cm⁻¹, and nine tenths below 538, in a spectrum that reaches 1349 and whose widest gap runs from 810 to 1056. Half is carried by free paths of over 0.30 nm, in modes that hold 4.7% of the heat capacity. Half is carried by phonons that are faster than 1.2 km/s, and half by those that live longer than 0.33 ps. These medians follow whichever modes still carry the heat, so more scattering can raise them.", "By frequency, in steps of 100 cm⁻¹ from zero, the shares of the heat are 59, 18, 9, 1, 3, 3, 2 and 2%, with 4% above 800. By branch, counted from the lowest at each wavevector, the first 6 carry 17, 15, 6, 4, 1 and 1%, and the other 126 together 55%.", "These are the 8 modes with the largest shares of the heat on this mesh of 105 wavevectors, each with its number of equivalent wavevectors, its frequency, speed and lifetime, and their joint share: branch 2 at q = (0, 1/5, 0), ×2, 15 cm⁻¹, 1.9 km/s, 3.5 ps, 4.0%; branch 1 at q = (0, 0, 1/3), ×2, 14 cm⁻¹, 1.5 km/s, 3.3 ps, 3.6%; branch 3 at q = (0, 1/5, 0), ×2, 19 cm⁻¹, 2.3 km/s, 2.0 ps, 3.5%; branch 1 at q = (1/7, 1/5, −1/3), ×4, 21 cm⁻¹, 1.8 km/s, 1.2 ps, 3.0%; branch 2 at q = (1/7, 0, 0), ×2, 20 cm⁻¹, 1.8 km/s, 1.5 ps, 2.3%; branch 1 at q = (1/7, 0, 0), ×2, 9 cm⁻¹, 1.6 km/s, 1.9 ps, 2.3%; branch 1 at q = (1/7, 0, −1/3), ×2, 20 cm⁻¹, 1.7 km/s, 1.5 ps, 2.2%; branch 2 at q = (0, 0, 1/3), ×2, 16 cm⁻¹, 1.5 km/s, 2.1 ps, 2.1%. The modes nearest Γ also stand for the longer waves that the mesh misses, so their shares, and those of the lowest frequencies, depend on the mesh. The four-phonon rates are sampled at random, so the lifetime and share of a mode that is scattered mostly that way can be far off.", "It would be 28% higher without four-phonon scattering, the same with one isotope of each element, and the same by relaxation times, which treat every collision as resisting the flow. Tunnelling between modes gives 92% of it, or 0.64 W/(m K), which is left out of the shares of the heat above. In grains of 100 nm, whose walls scatter every phonon, it is 0.70 W/(m K), or 100% as much. That includes 0.64 W/(m K) of tunnelling, which was calculated again with the walls' scattering added to the modes' widths. Of the heat in those grains, tunnelling aside, half is carried below 64 cm⁻¹ and nine tenths below 540, and the lowest three branches carry 37%. Tunnelling isn't calculated again for the mean values without four-phonon scattering and with one isotope of each element, but is held at 0.64 W/(m K).", "By the fitted force constants, the lowest optical mode at Γ is 23 cm⁻¹, with 55% of its kinetic energy on Sn, 20% on O and 16% on F; and the lowest mode of the waves that double the cell, at q = (0, 0, 1/2), is 19 cm⁻¹, with 37% of its kinetic energy on Sn, 31% on O, 20% on S (10% on S1) and 13% on F. Under 40 cm⁻¹ the fit can be off by tens of cm⁻¹, and can hide a weak instability. A mode can be low because its atoms are heavy, so these shares needn't show which atom is held most loosely.", "At 300 K its phonons are strongly damped. Heat then also shifts their frequencies, which is left out, and can change the value by a third or more. The widths and the four-phonon share may be too high, and the conductivity too low, since the crystal has stiff bonds, with phonons up to 1349 cm⁻¹, and where such bonds swing, as in a molecular ion, this method can overstate four-phonon scattering.", "In its harmonic spectrum, by frozen waves, a mode at Γ or on the zone's boundary is too soft, beside the calculation's noise, to be sure of its frequency or that it's real.", "The remaining notes are on the crystal's structure and ground state.", "Its volume ends 5% smaller than in the measured structure from which it began. The calculation leaves out thermal and zero-point expansion."]}, "run_times": {"this_property": ["Drawing of randomly displaced supercells: 7 s on 4 vCPUs (AMD EPYC).", "r²SCAN+rVV10 single point, 74 runs: from 13 s (132 atoms, 2 k-points) to 54 s (220 atoms, 4 k-points) on 16 vCPUs, summing to 31 min.", "r²SCAN DFPT permittivity and Born charges with their ground state (44 atoms, 16 k-points, further k-points of its own for the field's response): 51 s on 16 vCPUs (AMD EPYC).", "phono3py and FourPhonon, phonon Boltzmann transport with three-phonon scattering and randomly sampled four-phonon processes, after a fit of force constants to given forces (44 atoms, 105 three-phonon q-points): 22 min on 16 vCPUs (AMD EPYC).", "Together these used 14 vCPU-hours."]}}